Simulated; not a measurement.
{"compound": "Tb(diglyme)(hfac)3", "formula": "C21H17F18O9Tb", "g_per_mol": 914.3, "ligands_with_charges_guessed_from_their_bond_lengths": {"diglyme": "COCCOCCOC, bound by 3 O", "hfac": "FC(F)(F)C(=O)C=C([O-])C(F)(F)F, bound by 2 O"}, "crystal": "The start is a measured structure (at 163 K, William J. Evans et al., 2002, doi:10.1039/b104095m; COD 7010813). As it's used here, it's in Pna2_1 and is made of molecules, with 4 C21H17F18O9Tb in a primitive cell.", "method": "Plane-wave PAW DFT in VASP 6.6.1, at 520 eV, without spin–orbit coupling. rev-vdW-DF2 relaxed the crystal, with its cell and in its starting symmetry unless a mode at Γ proved clearly unstable, and the free molecule. r²SCAN-D4, r²SCAN+rVV10 and, in all but the dearest crystals, PBE0-D4 are single points on those structures. The compound is taken to stay this crystal and to evaporate whole: melting, other crystal forms, the loss of a ligand and decomposition weren't calculated, so a value doesn't show that it can be sublimed. Each molecule is in a cube that keeps it over 9 Å from its images, with a dipole correction. The crystal's k-mesh is 2×2×1 for its energies, in a primitive cell of 11.2×12.4×22.2 Å, and repeats over at least 10.5 Å for its relaxation. PBE0's exact exchange is cut off at 7 Å in both phases. No larger or smaller molecule was tried in the vapour. Its vibrations weren't calculated, so it has no vapour pressure, and the crystal's stability is untested.", "known_errors": ["In a check against measurements, rev-vdW-DF2 met our marks for enthalpies and temperatures, but missed our mark for changes between like compounds. They're mostly halides, carbonyls, cyclopentadienyls and β-diketonates, with no amide or alkoxide. Some vibrations, single points and gases' shapes were redone after its first scores.", "On 69 measured crystals the enthalpy's mean error was 13% in rev-vdW-DF2, 13% in r²SCAN-D4, 19% in r²SCAN+rVV10 and 11% in PBE0-D4, with biases of +8%, +3%, +17% and +3%. Part of that is the measurements', as two of one compound differ by 13% on average, in the 39 that have several. In rev-vdW-DF2 the change between 92 like pairs was off by 14 kJ/mol (81% of its mean size), with the right sign in 40 of the 53 changes of 10 kJ/mol or more.", "On 29, the kelvins at which a measured pressure is reached were off by 8%, 12%, 8% and 12%, in that order of methods, and the pressures by a mean 1.0, 1.6, 1.0 and 1.7 powers of ten. For the 16 metal-organics, hypothetical packings included, log10 of the calculated pressure over the measured one averaged +1.2, +1.9, +0.1 and +2.4, and 9 M(acac)3's entropies of sublimation were 12 to 20% too high, which r²SCAN+rVV10's high enthalpies offset.", "Hypothetical packings were off by 24% in 25 enthalpies and 15% in 6 temperatures, in rev-vdW-DF2. The worst temperature, ZrBr4's, was off by -44%.", "A second DFT program, our DFT code, repeated 44 early crystals' static energies on the same structures. It differed by a mean 1.5% in r²SCAN+rVV10, but was always lower in rev-vdW-DF2: by 4 to 7% for compounds with carbon, and by up to 18% for halides.", "In small crystals, 680 eV (six tested) or finer grids (five) moved the static energies by 0.6% at most. Another 3 Å on the least vacuum and the mesh's least repeat (eleven) moved them by up to 0.3%, or 2% in SbI3. A larger cell for the vibrations moved six crystals' entropies by up to 1.6%, and their lowest optical modes by up to 7%, but in 39 whose first cell had forces of over 0.04 eV/Å it moved the entropy by up to 6%, and in 17 of those a low mode by 10 to 58%. ", "For a random 30 early molecules of over 35 atoms, a longer search of the gas's shapes, from another seed, gained at most 0.6 kJ/mol (0.3% of the static energy). "], "spin": {"net_unpaired_electrons": "0", "about": "No other spin of the crystal's own molecule was calculated. The 4f shell of Tb is held in the core, and isn't counted."}, "sublimation": [{"change": "Tb(diglyme)(hfac)3, crystal → Tb(diglyme)(hfac)3, gas", "static_energy_kJ_per_mol": {"rev-vdW-DF2": 147.2, "r²SCAN-D4": 142.0, "r²SCAN+rVV10": 174.5, "PBE0-D4": 124.7, "range": "49.8 kJ/mol, 34% of their mean size"}, "enthalpy_at_298_K_kJ_per_mol_guessed_as_2RT_less": {"rev-vdW-DF2": 142.3, "r²SCAN-D4": 137.1, "r²SCAN+rVV10": 169.5, "PBE0-D4": 119.7, "range": "49.8 kJ/mol, 35% of their mean size"}}], "parts_of_the_first_static_energy_kJ_per_mol": {"parting_the_rigid_molecules_in_rev-vdW-DF2": 157.2, "their_relaxing_in_the_gas_in_rev-vdW-DF2": -10.0, "the_D4_term_of_r²SCAN-D4": 81.3, "the_D4_term_of_PBE0-D4": 125.2}, "in_rev-vdW-DF2": {"mean_bonds_Å": {"measured": {"Tb–O": 2.427}, "relaxed_crystal": {"Tb–O": 2.418}, "gas": {"Tb–O": 2.418}}, "crystal": {"density_g_per_cm3": 1.983, "short_contacts_between_molecules_Å": {"F···F": 2.69, "F···H": 2.49, "C···C": 3.44}, "space_group": "Pna2_1", "hall_symbol": "P 2c -2n", "cell_Å_and_degrees": [22.187, 11.154, 12.377, 90.0, 90.0, 90.0], "fractional_sites": "Tb 0.6247 0.5924 0.5019; F 0.6026 0.9129 0.1307; F 0.6560 0.9734 0.2702; F 0.5583 0.9482 0.2860; F 0.6219 0.3688 0.1624; F 0.7131 0.4418 0.1416; F 0.6389 0.5096 0.0410; F 0.4031 0.6976 0.4520; F 0.4534 0.7832 0.3207; F 0.4155 0.8926 0.4522; F 0.6598 0.9975 0.6434; F 0.5670 0.0639 0.6563; F 0.6025 0.9372 0.7774; F 0.7776 0.2777 0.4539; F 0.7418 0.2136 0.6092; F 0.7229 0.1138 0.4596; F 0.5094 0.1348 0.4209; F 0.5032 0.2656 0.2883; F 0.4586 0.3017 0.4436; O 0.6248 0.7603 0.3786; O 0.6472 0.5260 0.3253; O 0.5261 0.6657 0.4751; O 0.6180 0.7704 0.6034; O 0.6804 0.4124 0.5164; O 0.5595 0.4311 0.4513; O 0.5679 0.5276 0.6667; O 0.7312 0.6601 0.4823; O 0.6858 0.5813 0.6733; C 0.6249 0.6820 0.1988; C 0.5257 0.8645 0.5501; C 0.6191 0.2518 0.4497; C 0.6198 0.7720 0.2776; C 0.6404 0.5654 0.2303; C 0.5031 0.7683 0.4901; C 0.5815 0.8571 0.6027; C 0.6722 0.3050 0.4877; C 0.5664 0.3199 0.4370; C 0.6087 0.9020 0.2398; C 0.6534 0.4714 0.1425; C 0.4433 0.7870 0.4294; C 0.6024 0.9655 0.6699; C 0.7286 0.2260 0.5019; C 0.5091 0.2539 0.3980; C 0.5095 0.4709 0.6662; C 0.7630 0.6628 0.3805; C 0.6022 0.4948 0.7612; C 0.7716 0.6333 0.5708; C 0.6526 0.5837 0.7733; C 0.7383 0.6572 0.6743; H 0.6204 0.7042 0.1137; H 0.4996 0.9466 0.5557; H 0.6183 0.1562 0.4322; H 0.5144 0.3725 0.6625; H 0.4854 0.4957 0.7408; H 0.4856 0.5033 0.5946; H 0.7312 0.6928 0.3187; H 0.8006 0.7270 0.3862; H 0.7804 0.5729 0.3602; H 0.6198 0.4027 0.7508; H 0.5728 0.4971 0.8331; H 0.8115 0.6921 0.5657; H 0.7860 0.5387 0.5650; H 0.6825 0.5569 0.8403; H 0.6353 0.6751 0.7881; H 0.7242 0.7518 0.6802; H 0.7670 0.6337 0.7438"}, "gas": {"Tb(diglyme)(hfac)3": {"search": "The learned potential OrbMol-v2 relaxed 16 shaken starts, with any groups turned, and no other isomer tried. DFT relaxed the shape that it has in the crystal's start, and the potential's lowest. The second ended lower, by 0.9 kJ/mol.", "ligand_atoms_at_bonding_distance": "Tb has 9 O", "dipole_D": 8.42, "structure_Å": "Tb 0.596 0.321 0.027; F -1.431 -5.102 0.486; F 0.741 -4.773 0.483; F -0.440 -4.337 -1.320; F -3.760 0.246 2.221; F -2.606 -0.525 3.926; F -3.960 -1.858 2.820; F -2.582 -2.112 -2.806; F -1.357 -2.473 -4.593; F -2.139 -0.460 -4.189; F 3.986 -2.747 -1.951; F 3.238 -2.851 -4.012; F 4.214 -1.018 -3.288; F 0.611 2.200 4.557; F 1.500 3.944 3.558; F -0.568 4.034 4.295; F -3.765 3.991 0.852; F -3.900 2.203 -0.414; F -2.818 3.976 -1.132; O 0.314 -2.045 0.147; O -1.123 -0.189 1.533; O -0.631 -0.405 -1.819; O 2.167 -0.725 -1.399; O 0.734 1.898 1.797; O -1.158 1.868 -0.237; O 1.132 1.960 -1.865; O 2.101 -0.589 1.809; O 2.881 1.441 0.134; C -1.752 -2.475 1.267; C 0.862 -1.750 -3.130; C -1.344 3.082 1.816; C -0.623 -2.813 0.505; C -1.896 -1.168 1.747; C -0.377 -1.205 -2.766; C 2.035 -1.452 -2.425; C -0.109 2.676 2.331; C -1.759 2.656 0.546; C -0.447 -4.274 0.042; C -3.075 -0.834 2.681; C -1.619 -1.577 -3.602; C 3.368 -2.037 -2.932; C 0.345 3.227 3.696; C -3.079 3.211 -0.028; C 0.133 2.543 -2.729; C 1.524 -1.159 3.001; C 2.253 2.834 -1.674; C 3.266 0.199 2.117; C 3.376 2.021 -1.084; C 3.872 0.651 0.817; H -2.492 -3.231 1.513; H 0.914 -2.417 -3.985; H -1.970 3.762 2.387; H 0.574 2.707 -3.726; H -0.698 1.834 -2.786; H -0.228 3.497 -2.312; H 2.293 -1.739 3.536; H 1.125 -0.364 3.652; H 0.718 -1.828 2.684; H 1.965 3.666 -1.003; H 2.573 3.253 -2.645; H 3.993 -0.426 2.668; H 2.971 1.062 2.740; H 4.236 2.676 -0.856; H 3.692 1.220 -1.774; H 4.150 -0.210 0.183; H 4.764 1.271 1.016"}}}, "run_times": ["r²SCAN single point on a molecule, to choose its spin, in VASP (66 atoms): 143 s on 16 vCPUs (Intel Xeon).", "rev-vdW-DF2 relaxation of a crystal and its cell in VASP (264 atoms): 3,110 s on 32 vCPUs (AMD EPYC).", "single points on a crystal, up to r²SCAN+rVV10, in VASP (264 atoms): 1,904 s on 32 vCPUs (AMD EPYC).", "single points on a crystal, up to PBE0, in VASP (264 atoms): 23,789 s on 32 vCPUs (Intel Xeon).", "rev-vdW-DF2 single point on a molecule in its crystal's shape, in VASP (66 atoms): 331 s on 16 vCPUs (AMD EPYC).", "a search of a molecule's shapes, with the learned potential OrbMol-v2 (66 atoms): 150 s on 8 vCPUs (AMD EPYC).", "rev-vdW-DF2 relaxation of a molecule in VASP, 2 runs (66 atoms): 2,339 to 4,308 s each on 16 vCPUs (AMD EPYC).", "single points on a molecule, up to r²SCAN+rVV10, in VASP (66 atoms): 1,214 s on 16 vCPUs (AMD EPYC).", "single points on a molecule, up to PBE0, in VASP (66 atoms): 5,094 s on 16 vCPUs (AMD EPYC)."]}